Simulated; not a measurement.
{"formula": "Sc2Zn2Ge3", "space_group": "C2/m", "property": "Bader charges", "method": {"name": "r²SCAN, with Bader's analysis of the density", "program": "our DFT code", "known_error": "In our tests on over 100 crystals, our DFT code's and VASP's mean charges of an element differed by 0.01 e in the median, and by about 0.3 e at most, in perchlorates, where our DFT code's match a calculation with all the electrons."}, "notes": ["Sites are numbered by element in the order of the structure's list, and are given only where an element's atoms differ by 0.05 e or more.", "A Bader charge is not an oxidation state: in a salt it's usually smaller, and in an alloy it also counts how the atoms share the space.", "Our own script averages the atoms' charges, and gives any maximum of the density on a bond between two like atoms of a non-metal or metalloid to those atoms.", "Electrons between the atoms, as in an electride, count as an atom's unless the density has a maximum there."], "structure": {"cell": {"a": 14.635, "b": 4.013, "c": 10.947, "beta": 126.53}, "sites": [["Sc", "4i", 0.0842, 0, 0.4302], ["Sc", "4i", 0.2332, 0, 0.8297], ["Zn", "4i", 0.0927, 0, 0.1668], ["Zn", "4i", 0.4554, 0, 0.1845], ["Ge", "4i", 0.1269, 0, 0.9734], ["Ge", "4i", 0.3218, 0, 0.657], ["Ge", "4i", 0.4088, 0, 0.3729]], "relaxed_in": "r²SCAN", "starting_structure": "a calculated one from the Alexandria database"}, "values": {"mean_charges_e": {"Sc": 1.55, "Zn": 0.09, "Ge": -1.1}, "charges_of_unlike_sites_e": {"Zn1": 0.13, "Zn2": 0.06, "Ge1": -1.07, "Ge2": -1.01, "Ge3": -1.21}, "mean_basin_volumes_Å3": {"Sc": 11.7, "Zn": 15.6, "Ge": 24.8}}, "ground_state": {"method": "r²SCAN", "program": "our DFT code", "energy_above_hull_meV_per_atom": 29, "magnetic_order": "none"}, "run_times": {"this_property": ["Our DFT code, r²SCAN single point with Bader charges (14 atoms, 400 k-points): 25 s on 16 vCPUs (AMD EPYC)."]}}